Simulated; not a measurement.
{"formula": "BaCaPd2Al4", "space_group": "Amm2", "property": "plasma frequency and Fermi velocity", "method": {"name": "r²SCAN", "program": "The DFT code and BoltzTraP2 26.3.1", "known_error": "In our tests on 28 metals, its plasma frequencies missed the measured ones by 13% in the median and were mostly too high, most of all in the magnets Fe and FeSn, at 1.7 and 2.6 times the measured."}, "notes": ["BoltzTraP2 interpolated the bands from 1400 irreducible k-points. The sums over the Fermi surface are at 300 K, without spin–orbit coupling. The plasma frequency is Drude's, unscreened. All electrons are taken to have one mean free path λ, which isn't calculated. Correlations that make electrons heavier are left out."], "structure": {"cell": {"a": 7.468, "b": 4.253, "c": 11.42}, "sites": [["Ba", "2a", 0, 0, 0], ["Ca", "2b", 0.5, 0, 0.0891], ["Pd", "2a", 0, 0, 0.2682], ["Pd", "2b", 0.5, 0, 0.8225], ["Al", "4c", 0.1958, 0, 0.7247], ["Al", "4c", 0.3177, 0, 0.359]], "relaxed_in": "r²SCAN", "starting_structure": "a calculated one from the Open Quantum Materials Database"}, "values": {"plasma_frequency_eV": 3.86, "rms_fermi_velocity_1e5_m_per_s": 5.91, "resistivity_times_mean_free_path_1e-16_ohm_m2": 20.4, "lowest_plasma_frequency_eV": 3.4, "highest_plasma_frequency_eV": 4.26, "resistivity_times_mean_free_path_along_best_axis_1e-16_ohm_m2": 17.8, "resistivity_times_mean_free_path_along_worst_axis_1e-16_ohm_m2": 23.7}, "ground_state": {"method": "r²SCAN", "program": "dft", "energy_above_hull_meV_per_atom": 42, "magnetic_order": "none"}, "notes_on_the_results": {"notes": ["The plasma frequency is 4.26 eV along b, 3.88 along a and 3.40 along c, with a root mean square of 3.86. On their own k-mesh, these sums have 0.37 states per eV and atom at the Fermi level.", "The resistivity times λ is 17.8 × 10⁻¹⁶ Ω m² along b, 20.7 along a and 23.7 along c, with a harmonic mean of 20.4."]}, "run_times": {"this_property": ["r²SCAN single point with band energies (8 atoms, 240 k-points, bands at 83 k-points): 30 s on 4 vCPUs (Intel Xeon).", "r²SCAN single point with band energies, 6 runs (8 atoms, 240 k-points): from 8 s (bands at 320 k-points) to 28 s (bands at 1,400 k-points) on 16 vCPUs (AMD EPYC), summing to 88 s.", "BoltzTraP2, band interpolation and Boltzmann transport, 4 runs (8 atoms, 5 bands): from 4 s (83 irreducible k-points) to 15 s (1,400 irreducible k-points) on 4 vCPUs (AMD EPYC), summing to 30 s.", "Together these used 27 vCPU-minutes."]}}